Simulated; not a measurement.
{"material": "P-3m1 Ag₂F(10-10) on Fm-3m YSe(100)", "family": "joints between two conductors", "design": {"substrate": "YSe", "film": "Ag2F", "fit": 1}, "method": "One abrupt interface between two stoichiometric slabs in vacuum, at 0 K, with the film strained to the substrate. Each crystal was relaxed beforehand in r²SCAN+rVV10 in VASP. The learned potential PET-MAD ranked its faces and endings, and with D3 chose the arrangement, and but for a ferromagnet set the film's thinning and inner displacements and each slab's far face, which DFT holds as they are. r²SCAN+rVV10 in our DFT code (PAW, 480 eV, dipole correction) relaxed up to 6 Å on each side of the interface, and the same atoms of each slab alone, for up to three pairs of endings. The values are those of the pair with the highest work of separation less what its two cuts cost in the potential.", "check_against_measurements": {"summary": "The works were compared with published values for 30 pairs. The 6 pairs of solid elements, whose values rest on estimated surface energies, were 0.27 J/m² off (root mean square), but the 24 of a metal on a carbide, nitride or boride, mostly measured as liquid drops and then raised by 28% (the median by which the solid metals' calculated surface energies exceed their liquids' measured surface tensions), were 1.3 J/m² too high on average, and their differences hardly beat predicting none (1.15 against 1.26 J/m²). The work functions of 41 faces, nearly all of elements, were 0.31 eV off, and 0.11 eV too low on average. Works between other compounds, and the distance, are unchecked. About a fifth of the library was added after this comparison: most of its magnets, ordered alloys and semimetals, every crystal of over 24 atoms, and those with Pr, Nd or a noble gas.", "properties": {"work of separation": {"bar": "missed, with an error in a change of 1.18 J/m², against a bar of 0.45 and 1.44 for predicting no change", "least_change_taken_as_resolved": "1.45 J/m²"}, "contact potential": {"bar": "missed, with an error in a change of 0.41 eV, against a bar of 0.30 and 0.82 for predicting no change", "least_change_taken_as_resolved": "0.45 eV"}}}, "warnings": ["Nothing tests whether the two crystals would react, or whether this interface could be grown. Other faces, endings or oxygen contents can give very different values."], "caution": "Some of these results are doubtful; see the notes after them.", "substrate": {"formula": "YSe", "space_group": "Fm-3m", "lattice_lengths_A": [5.742, 5.742, 5.742], "face": "(100)", "cells_in_the_ending": 1, "outer_planes_before_relaxing": "YSe, YSe at 2.9 Å", "bare_work_function_eV": 2.71}, "film": {"formula": "Ag2F", "space_group": "P-3m1", "lattice_lengths_A": [2.97, 2.97, 5.714], "face": "(10-10)", "cells_in_the_ending": 1, "outer_planes_before_relaxing": "Ag, F at 0.9 Å, Ag at 1.7 Å, Ag at 2.6 Å", "bare_work_function_eV": 5.01}, "fit": "2 cells of Ag₂F(10-10) on 2 of YSe(100), with [1-210] along [001], in 33.0 Å² and 50 atoms; the film is strained by +0.5% and −3.3% in the plane and +1.7% along its normal", "values": {"work_of_separation_J_per_m2": 2.75, "shortest_distance_across_A": 2.17, "contact_potential_eV": 2.31}, "standard_errors": {}, "definitions": {"work_of_separation_J_per_m2": "The energy to part the interface into two relaxed slabs, with the film still strained.", "shortest_distance_across_A": "The shortest distance between an atom of the substrate and one of the film.", "contact_potential_eV": "The film's work function less the substrate's, on the bare faces that join."}, "search": ["the learned potential PET-MAD, with D3's dispersion, relaxed 32 placings, and has a work of separation of 2.85 J/m² for this one", "YSe ends, before relaxing and in one cell of its face, in YSe, YSe at 2.9 Å", "Ag₂F ends, before relaxing and in one cell of its face, in Ag, F at 0.9 Å, Ag at 1.7 Å, Ag at 2.6 Å"], "other_endings": [], "bonding": "shortest distance across 2.17 Å (F–Y, the film's atom first); contacts within 1.17 times their covalent radii and 0.7 Å of both atoms' shortest: F–Y 12.1 per nm² at 2.17–2.19 Å", "structure": {"cell_A": [[4.06, 4.06, 0.0], [-4.06, 4.06, 0.0], [0.0, 0.0, 40.32]], "symbols": "Y Se Y Se Y Se Y Se Y Se Y Se Y Se Y Se Y Se Y Se Ag F Ag Ag F Ag Ag F Ag Ag F Ag Ag F Ag Ag F Ag Ag F Ag Ag F Ag Ag F Ag Ag F Ag", "substrate_atoms": 20, "positions_from_the_learned_potential_A": [[-0.0, 8.12, 7.24], [-2.03, 6.09, 6.84], [-2.03, 6.08, 9.82], [-0.0, 8.12, 9.96], [0.0, 0.0, 12.76], [-2.03, 6.09, 12.76], [2.01, 2.05, 15.62], [-4.04, 4.04, 15.67], [0.09, 8.03, 19.66], [1.91, 2.15, 18.42], [-0.0, 4.06, 7.24], [2.03, 6.09, 6.84], [2.03, 6.08, 9.82], [-0.0, 4.06, 9.96], [-0.0, 4.06, 12.76], [-2.03, 2.03, 12.76], [-2.0, 2.01, 15.62], [-0.02, 4.08, 15.69], [-0.14, 4.19, 19.4], [2.15, 5.96, 18.41], [-2.96, 5.0, 33.29], [-1.19, 1.2, 33.48], [-1.18, 3.21, 32.26], [-1.58, 5.65, 30.94], [0.12, 1.93, 30.49], [-1.99, 2.0, 29.37], [-2.56, 4.61, 28.46], [3.29, 4.8, 27.6], [-1.0, 3.02, 26.75], [-1.56, 5.6, 25.81], [0.23, 1.8, 25.03], [2.06, 6.04, 24.11], [-2.54, 4.54, 23.18], [-1.99, 4.04, 20.58], [-0.2, 2.2, 21.91], [-0.93, 7.03, 33.29], [0.84, 3.23, 33.48], [0.85, 5.24, 32.26], [-3.61, 3.62, 30.94], [2.15, 3.96, 30.49], [0.04, 4.03, 29.37], [-0.53, 6.64, 28.46], [1.26, 2.77, 27.6], [1.02, 5.05, 26.75], [0.47, 7.64, 25.82], [2.25, 3.82, 25.04], [0.03, 4.01, 24.09], [-0.5, 6.58, 23.2], [0.02, 6.05, 20.58], [1.85, 4.24, 21.91]], "relaxed_positions_A": [[-0.0, 8.12, 7.24], [-2.03, 6.09, 6.84], [-2.03, 6.08, 9.82], [-0.0, 8.12, 9.96], [0.0, 0.0, 12.76], [-2.03, 6.09, 12.76], [2.01, 2.05, 15.67], [-4.04, 4.04, 15.66], [0.1, 8.02, 19.72], [1.9, 2.15, 18.45], [-0.0, 4.06, 7.24], [2.03, 6.09, 6.84], [2.03, 6.08, 9.82], [-0.0, 4.06, 9.96], [0.0, 4.06, 12.76], [-2.03, 2.03, 12.76], [-2.01, 2.01, 15.67], [-0.02, 4.07, 15.69], [-0.14, 4.19, 19.43], [2.17, 5.94, 18.45], [-2.97, 5.0, 33.3], [-1.2, 1.21, 33.49], [-1.18, 3.22, 32.27], [-1.58, 5.65, 30.95], [0.12, 1.93, 30.5], [-2.0, 2.01, 29.38], [-2.56, 4.61, 28.48], [3.29, 4.81, 27.61], [-1.01, 3.03, 26.77], [-1.55, 5.6, 25.8], [0.23, 1.8, 25.06], [2.06, 6.05, 24.14], [-2.53, 4.53, 23.18], [-1.98, 4.04, 20.61], [-0.21, 2.22, 21.94], [-0.94, 7.03, 33.3], [0.83, 3.24, 33.49], [0.85, 5.25, 32.27], [-3.61, 3.62, 30.95], [2.15, 3.96, 30.5], [0.03, 4.04, 29.38], [-0.53, 6.64, 28.48], [1.26, 2.78, 27.61], [1.01, 5.06, 26.77], [0.47, 7.64, 25.8], [2.25, 3.82, 25.06], [0.02, 4.02, 24.11], [-0.48, 6.58, 23.18], [0.02, 6.04, 20.61], [1.83, 4.26, 21.94]], "largest_force_eV_per_A": 0.018}, "notes_on_the_results": {"known_limit": "The crystals have begun to react or mix, which the values include, where atoms have lost at least half of their shortest bonds to their own crystal and are bonded to the other: 2 F of Ag₂F (from Ag to Y) and 2 Ag of Ag₂F (from F to Y).", "warnings": ["The interface has rearranged, moving an atom of Y in YSe by 1.2 Å and an atom of F in Ag₂F by 3.4 Å. The work includes that, and another search could end elsewhere."]}, "run_times": ["structure search with the learned potential PET-MAD and D3 (50 atoms): 68 s on 16 vCPUs (Intel Xeon).", "r²SCAN+rVV10 relaxation of a slab in our DFT code, 3 runs (20 to 50 atoms): 45 to 131 s each on 16 vCPUs (AMD EPYC, Intel Xeon).", "r²SCAN+rVV10 single point of a slab in our DFT code, 3 runs (20 to 50 atoms): 18 to 100 s each on 16 vCPUs (AMD EPYC, Intel Xeon)."]}